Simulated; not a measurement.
{"series": "Ions by the loss of X from Se(NH2)X, in the gas", "what_changes": "the ligand X", "about": "These values are gathered from the members' own records, and the series may have further members that aren't given here. A pair of members is compared in the methods that have both. The methods disagree on it if two put it in opposite orders, each by more than any stated margin, and it's otherwise too close to tell if one is within that margin. Signs are counted likewise. A percentage is null where the mean size is within the margin. Agreement between methods doesn't show that they're right.", "quantities": [{"quantity": "the threshold at 0 K of dissociative attachment, with the electron on what is lost, in eV", "methods_and_checks": ["A threshold is the least energy that an electron has to bring for the parts at rest, with no barrier or resonance calculated, and a negative one means that the step gives out energy. Single points in PySCF, in a triple-zeta basis with diffuse functions (quadruple zeta for CCSD(T)), on ωB97X-D3(BJ) structures, with a shared spin–orbit shift and, unless the value is vertical, zero-point energy. A member may never have been made. Each ion has the lowest form that any start reached. Other isomers weren't searched for, and may lie lower. Thresholds of attachment aren't checked against measurements."], "members": [{"member": "e⁻ + SeH(NH2) → Se(NH2) + H⁻ (X = H)", "ωB97M-V": 2.01, "PBE0-D3(BJ)": 2.12, "r²SCAN-D4": 2.04, "B2GP-PLYP-D3(BJ)": 2.19, "CCSD(T)": 2.11}, {"member": "e⁻ + SeCl(NH2) → Se(NH2) + Cl⁻ (X = Cl)", "ωB97M-V": -1.03, "PBE0-D3(BJ)": -0.92, "r²SCAN-D4": -0.97, "B2GP-PLYP-D3(BJ)": -1.03, "CCSD(T)": -0.98}, {"member": "e⁻ + SeBr(NH2) → Se(NH2) + Br⁻ (X = Br)", "ωB97M-V": -1.24, "PBE0-D3(BJ)": -1.11, "r²SCAN-D4": -1.15, "B2GP-PLYP-D3(BJ)": -1.19, "CCSD(T)": -1.19}, {"member": "e⁻ + Se(NH2)2 → Se(NH2) + NH2⁻ (X = NH2, amido)", "ωB97M-V": 1.62, "PBE0-D3(BJ)": 1.72, "r²SCAN-D4": 1.61, "B2GP-PLYP-D3(BJ)": 1.59, "CCSD(T)": 1.61}, {"member": "e⁻ + Se(NH2)(NHtBu) → Se(NH2) + NHtBu⁻ (X = NHtBu, tert-butylamido)", "ωB97M-V": 1.42, "PBE0-D3(BJ)": 1.5, "r²SCAN-D4": 1.35, "B2GP-PLYP-D3(BJ)": 1.43, "CCSD(T)": 1.43}, {"member": "e⁻ + Se(NH2)(NEtMe) → Se(NH2) + NEtMe⁻ (X = NEtMe, ethylmethylamido)", "ωB97M-V": 1.32, "PBE0-D3(BJ)": 1.34, "r²SCAN-D4": 1.2, "B2GP-PLYP-D3(BJ)": 1.35, "CCSD(T)": 1.4}, {"member": "e⁻ + Se(NH2)(NEt2) → Se(NH2) + NEt2⁻ (X = NEt2, diethylamido)", "ωB97M-V": 1.22, "PBE0-D3(BJ)": 1.25, "r²SCAN-D4": 1.09, "B2GP-PLYP-D3(BJ)": 1.25, "CCSD(T)": 1.28}, {"member": "e⁻ + Se(NH2)(OiPr) → Se(NH2) + OiPr⁻ (X = OiPr, isopropoxo)", "ωB97M-V": 0.53, "PBE0-D3(BJ)": 0.54, "r²SCAN-D4": 0.45, "B2GP-PLYP-D3(BJ)": 0.53, "CCSD(T)": 0.58}, {"member": "e⁻ + Se(NH2)(OtBu) → Se(NH2) + OtBu⁻ (X = OtBu, tert-butoxo)", "ωB97M-V": 0.48, "PBE0-D3(BJ)": 0.5, "r²SCAN-D4": 0.41, "B2GP-PLYP-D3(BJ)": 0.48, "CCSD(T)": 0.51}], "agreement": {"margin": 0.05, "all methods": {"on_each_member's_sign": {"agree": 9, "disagree": 0}, "on_each_pair's_order": {"agree": 34, "disagree": 0, "too_close_to_tell": 2}}, "PBE0-D3(BJ) against ωB97M-V": {"on_each_member's_sign": {"agree": 9, "disagree": 0}, "on_each_pair's_order": {"agree": 35, "disagree": 0, "too_close_to_tell": 1}, "mean_difference": 0.0678, "mean_absolute_difference_as_percent_of_the_mean_size": 5.6, "mean_absolute_difference_in_changes_between_members_as_percent_of_their_mean_size": 4.2}, "r²SCAN-D4 against ωB97M-V": {"on_each_member's_sign": {"agree": 9, "disagree": 0}, "on_each_pair's_order": {"agree": 35, "disagree": 0, "too_close_to_tell": 1}, "mean_difference": -0.0333, "mean_absolute_difference_as_percent_of_the_mean_size": 6.1, "mean_absolute_difference_in_changes_between_members_as_percent_of_their_mean_size": 7.2}, "B2GP-PLYP-D3(BJ) against ωB97M-V": {"on_each_member's_sign": {"agree": 9, "disagree": 0}, "on_each_pair's_order": {"agree": 35, "disagree": 0, "too_close_to_tell": 1}, "mean_difference": 0.03, "mean_absolute_difference_as_percent_of_the_mean_size": 3.0, "mean_absolute_difference_in_changes_between_members_as_percent_of_their_mean_size": 4.6}, "CCSD(T) against ωB97M-V": {"on_each_member's_sign": {"agree": 9, "disagree": 0}, "on_each_pair's_order": {"agree": 34, "disagree": 0, "too_close_to_tell": 2}, "mean_difference": 0.0467, "mean_absolute_difference_as_percent_of_the_mean_size": 4.0, "mean_absolute_difference_in_changes_between_members_as_percent_of_their_mean_size": 3.0}}}, {"quantity": "the threshold at 0 K of dissociative ionisation, in eV", "methods_and_checks": ["A threshold is the least energy that an electron has to bring for the parts at rest, with no barrier or resonance calculated, and a negative one means that the step gives out energy. Single points in PySCF, in a triple-zeta basis with diffuse functions (quadruple zeta for CCSD(T)), on ωB97X-D3(BJ) structures, with a shared spin–orbit shift and, unless the value is vertical, zero-point energy. A member may never have been made. Each ion has the lowest form that any start reached. Other isomers weren't searched for, and may lie lower. The check that follows covers only the members that are marked as within it. On 16 measured thresholds of dissociative ionisation (of halomethanes, three hydrides and three carbonyls), ωB97M-V is off by a mean of 0.25 eV (2.1%), which passes the limit of 3% that was set beforehand, as do its trends."], "members": [{"member": "e⁻ + SeH(NH2) → Se(NH2)⁺ + H + 2 e⁻ (X = H)", "note": "In ωB97M-V, Se(NH2)⁺ is a mixture of spins (⟨S²⟩ is 0.27, against 0.00 for a pure singlet), and no energy is corrected for that.", "ωB97M-V": 11.31, "PBE0-D3(BJ)": 11.3, "r²SCAN-D4": 11.32, "B2GP-PLYP-D3(BJ)": 11.25, "CCSD(T)": 11.31}, {"member": "e⁻ + SeCl(NH2) → Se(NH2)⁺ + Cl + 2 e⁻ (X = Cl)", "note": "In ωB97M-V, Se(NH2)⁺ is a mixture of spins (⟨S²⟩ is 0.27, against 0.00 for a pure singlet), and no energy is corrected for that.", "ωB97M-V": 11.09, "PBE0-D3(BJ)": 11.19, "r²SCAN-D4": 11.21, "B2GP-PLYP-D3(BJ)": 11.04, "CCSD(T)": 11.02}, {"member": "e⁻ + SeBr(NH2) → Se(NH2)⁺ + Br + 2 e⁻ (X = Br)", "note": "In ωB97M-V, Se(NH2)⁺ is a mixture of spins (⟨S²⟩ is 0.27, against 0.00 for a pure singlet), and no energy is corrected for that.", "ωB97M-V": 10.53, "PBE0-D3(BJ)": 10.75, "r²SCAN-D4": 10.78, "B2GP-PLYP-D3(BJ)": 10.6, "CCSD(T)": 10.55}, {"member": "e⁻ + Se(NH2)2 → Se(NH2)⁺ + NH2 + 2 e⁻ (X = NH2, amido)", "note": "In ωB97M-V, Se(NH2)⁺ is a mixture of spins (⟨S²⟩ is 0.27, against 0.00 for a pure singlet), and no energy is corrected for that.", "ωB97M-V": 10.83, "PBE0-D3(BJ)": 10.85, "r²SCAN-D4": 10.74, "B2GP-PLYP-D3(BJ)": 10.8, "CCSD(T)": 10.8}, {"member": "e⁻ + Se(NH2)(NHtBu) → Se(NH2)⁺ + NHtBu + 2 e⁻ (X = NHtBu, tert-butylamido)", "note": "In ωB97M-V, Se(NH2)⁺ is a mixture of spins (⟨S²⟩ is 0.27, against 0.00 for a pure singlet), and no energy is corrected for that.", "ωB97M-V": 10.69, "PBE0-D3(BJ)": 10.7, "r²SCAN-D4": 10.58, "B2GP-PLYP-D3(BJ)": 10.71, "CCSD(T)": 10.72}, {"member": "e⁻ + Se(NH2)(NEtMe) → Se(NH2)⁺ + NEtMe + 2 e⁻ (X = NEtMe, ethylmethylamido)", "note": "In ωB97M-V, Se(NH2)⁺ is a mixture of spins (⟨S²⟩ is 0.27, against 0.00 for a pure singlet), and no energy is corrected for that.", "ωB97M-V": 10.42, "PBE0-D3(BJ)": 10.42, "r²SCAN-D4": 10.3, "B2GP-PLYP-D3(BJ)": 10.47, "CCSD(T)": 10.5}, {"member": "e⁻ + Se(NH2)(NEt2) → Se(NH2)⁺ + NEt2 + 2 e⁻ (X = NEt2, diethylamido)", "note": "In ωB97M-V, Se(NH2)⁺ is a mixture of spins (⟨S²⟩ is 0.27, against 0.00 for a pure singlet), and no energy is corrected for that.", "ωB97M-V": 10.42, "PBE0-D3(BJ)": 10.42, "r²SCAN-D4": 10.29, "B2GP-PLYP-D3(BJ)": 10.48, "CCSD(T)": 10.49}, {"member": "e⁻ + Se(NH2)(OiPr) → Se(NH2)⁺ + OiPr + 2 e⁻ (X = OiPr, isopropoxo)", "note": "In ωB97M-V, Se(NH2)⁺ is a mixture of spins (⟨S²⟩ is 0.27, against 0.00 for a pure singlet), and no energy is corrected for that.", "ωB97M-V": 10.79, "PBE0-D3(BJ)": 10.76, "r²SCAN-D4": 10.72, "B2GP-PLYP-D3(BJ)": 10.86, "CCSD(T)": 10.89}, {"member": "e⁻ + Se(NH2)(OtBu) → Se(NH2)⁺ + OtBu + 2 e⁻ (X = OtBu, tert-butoxo)", "note": "In ωB97M-V, Se(NH2)⁺ is a mixture of spins (⟨S²⟩ is 0.27, against 0.00 for a pure singlet), and no energy is corrected for that.", "ωB97M-V": 10.79, "PBE0-D3(BJ)": 10.76, "r²SCAN-D4": 10.72, "B2GP-PLYP-D3(BJ)": 10.86, "CCSD(T)": 10.88}], "agreement": {"margin": 0.05, "all methods": {"on_each_member's_sign": {"agree": 9, "disagree": 0}, "on_each_pair's_order": {"agree": 27, "disagree": 5, "too_close_to_tell": 4}}, "PBE0-D3(BJ) against ωB97M-V": {"on_each_member's_sign": {"agree": 9, "disagree": 0}, "on_each_pair's_order": {"agree": 29, "disagree": 0, "too_close_to_tell": 7}, "mean_difference": 0.0311, "mean_absolute_difference_as_percent_of_the_mean_size": 0.4, "mean_absolute_difference_in_changes_between_members_as_percent_of_their_mean_size": 23.3}, "r²SCAN-D4 against ωB97M-V": {"on_each_member's_sign": {"agree": 9, "disagree": 0}, "on_each_pair's_order": {"agree": 28, "disagree": 3, "too_close_to_tell": 5}, "mean_difference": -0.0233, "mean_absolute_difference_as_percent_of_the_mean_size": 1.0, "mean_absolute_difference_in_changes_between_members_as_percent_of_their_mean_size": 39.9}, "B2GP-PLYP-D3(BJ) against ωB97M-V": {"on_each_member's_sign": {"agree": 9, "disagree": 0}, "on_each_pair's_order": {"agree": 32, "disagree": 0, "too_close_to_tell": 4}, "mean_difference": 0.0222, "mean_absolute_difference_as_percent_of_the_mean_size": 0.5, "mean_absolute_difference_in_changes_between_members_as_percent_of_their_mean_size": 17.9}, "CCSD(T) against ωB97M-V": {"on_each_member's_sign": {"agree": 9, "disagree": 0}, "on_each_pair's_order": {"agree": 31, "disagree": 0, "too_close_to_tell": 5}, "mean_difference": 0.0322, "mean_absolute_difference_as_percent_of_the_mean_size": 0.5, "mean_absolute_difference_in_changes_between_members_as_percent_of_their_mean_size": 19.9}}}, {"quantity": "the threshold at 0 K of dissociative attachment, with the electron on what remains, in eV", "methods_and_checks": ["A threshold is the least energy that an electron has to bring for the parts at rest, with no barrier or resonance calculated, and a negative one means that the step gives out energy. Single points in PySCF, in a triple-zeta basis with diffuse functions (quadruple zeta for CCSD(T)), on ωB97X-D3(BJ) structures, with a shared spin–orbit shift and, unless the value is vertical, zero-point energy. A member may never have been made. Each ion has the lowest form that any start reached. Other isomers weren't searched for, and may lie lower. Thresholds of attachment aren't checked against measurements."], "members": [{"member": "e⁻ + SeH(NH2) → Se(NH2)⁻ + H (X = H)", "ωB97M-V": 1.46, "PBE0-D3(BJ)": 1.45, "r²SCAN-D4": 1.44, "B2GP-PLYP-D3(BJ)": 1.4, "CCSD(T)": 1.43}, {"member": "e⁻ + SeCl(NH2) → Se(NH2)⁻ + Cl (X = Cl)", "ωB97M-V": 1.24, "PBE0-D3(BJ)": 1.34, "r²SCAN-D4": 1.33, "B2GP-PLYP-D3(BJ)": 1.18, "CCSD(T)": 1.13}, {"member": "e⁻ + SeBr(NH2) → Se(NH2)⁻ + Br (X = Br)", "ωB97M-V": 0.68, "PBE0-D3(BJ)": 0.9, "r²SCAN-D4": 0.9, "B2GP-PLYP-D3(BJ)": 0.74, "CCSD(T)": 0.66}, {"member": "e⁻ + Se(NH2)2 → Se(NH2)⁻ + NH2 (X = NH2, amido)", "ωB97M-V": 0.98, "PBE0-D3(BJ)": 1.0, "r²SCAN-D4": 0.86, "B2GP-PLYP-D3(BJ)": 0.94, "CCSD(T)": 0.92}, {"member": "e⁻ + Se(NH2)(NHtBu) → Se(NH2)⁻ + NHtBu (X = NHtBu, tert-butylamido)", "ωB97M-V": 0.84, "PBE0-D3(BJ)": 0.85, "r²SCAN-D4": 0.71, "B2GP-PLYP-D3(BJ)": 0.86, "CCSD(T)": 0.83}, {"member": "e⁻ + Se(NH2)(NEtMe) → Se(NH2)⁻ + NEtMe (X = NEtMe, ethylmethylamido)", "ωB97M-V": 0.57, "PBE0-D3(BJ)": 0.57, "r²SCAN-D4": 0.43, "B2GP-PLYP-D3(BJ)": 0.62, "CCSD(T)": 0.61}, {"member": "e⁻ + Se(NH2)(NEt2) → Se(NH2)⁻ + NEt2 (X = NEt2, diethylamido)", "ωB97M-V": 0.57, "PBE0-D3(BJ)": 0.57, "r²SCAN-D4": 0.41, "B2GP-PLYP-D3(BJ)": 0.62, "CCSD(T)": 0.6}, {"member": "e⁻ + Se(NH2)(OiPr) → Se(NH2)⁻ + OiPr (X = OiPr, isopropoxo)", "ωB97M-V": 0.94, "PBE0-D3(BJ)": 0.91, "r²SCAN-D4": 0.84, "B2GP-PLYP-D3(BJ)": 1.0, "CCSD(T)": 1.0}, {"member": "e⁻ + Se(NH2)(OtBu) → Se(NH2)⁻ + OtBu (X = OtBu, tert-butoxo)", "ωB97M-V": 0.94, "PBE0-D3(BJ)": 0.9, "r²SCAN-D4": 0.84, "B2GP-PLYP-D3(BJ)": 1.01, "CCSD(T)": 0.99}], "agreement": {"margin": 0.05, "all methods": {"on_each_member's_sign": {"agree": 9, "disagree": 0}, "on_each_pair's_order": {"agree": 26, "disagree": 5, "too_close_to_tell": 5}}, "PBE0-D3(BJ) against ωB97M-V": {"on_each_member's_sign": {"agree": 9, "disagree": 0}, "on_each_pair's_order": {"agree": 28, "disagree": 0, "too_close_to_tell": 8}, "mean_difference": 0.03, "mean_absolute_difference_as_percent_of_the_mean_size": 5.2, "mean_absolute_difference_in_changes_between_members_as_percent_of_their_mean_size": 23.9}, "r²SCAN-D4 against ωB97M-V": {"on_each_member's_sign": {"agree": 9, "disagree": 0}, "on_each_pair's_order": {"agree": 28, "disagree": 3, "too_close_to_tell": 5}, "mean_difference": -0.0511, "mean_absolute_difference_as_percent_of_the_mean_size": 13.1, "mean_absolute_difference_in_changes_between_members_as_percent_of_their_mean_size": 39.1}, "B2GP-PLYP-D3(BJ) against ωB97M-V": {"on_each_member's_sign": {"agree": 9, "disagree": 0}, "on_each_pair's_order": {"agree": 32, "disagree": 0, "too_close_to_tell": 4}, "mean_difference": 0.0167, "mean_absolute_difference_as_percent_of_the_mean_size": 5.7, "mean_absolute_difference_in_changes_between_members_as_percent_of_their_mean_size": 17.7}, "CCSD(T) against ωB97M-V": {"on_each_member's_sign": {"agree": 9, "disagree": 0}, "on_each_pair's_order": {"agree": 31, "disagree": 0, "too_close_to_tell": 5}, "mean_difference": -0.00556, "mean_absolute_difference_as_percent_of_the_mean_size": 5.0, "mean_absolute_difference_in_changes_between_members_as_percent_of_their_mean_size": 19.1}}}]}